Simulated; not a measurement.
{"formula": "URhSb", "space_group": "F-43m", "property": "plasma frequency and Fermi velocity", "method": {"name": "r²SCAN", "program": "The DFT code and BoltzTraP2 26.3.1", "known_error": "In our tests on 28 metals, its plasma frequencies missed the measured ones by 13% in the median and were mostly too high, most of all in the magnets Fe and FeSn, at 1.7 and 2.6 times the measured."}, "notes": ["BoltzTraP2 interpolated the bands from 180 irreducible k-points. The sums over the Fermi surface are at 300 K, without spin–orbit coupling, averaged over magnetic domains. The plasma frequency is Drude's, unscreened. All electrons are taken to have one mean free path λ, which isn't calculated. Correlations that make electrons heavier are left out.", "In reality an actinide's 5f bands are much changed by spin–orbit coupling and by correlation, which are left out, so these figures are only a rough guide wherever those bands reach the Fermi level.", "These are the figures of the magnetic order that is given, and can change much with that order.", "The remaining notes are on the crystal's structure and ground state.", "A partly filled 5f shell has several states in r²SCAN, and a calculation can end in one that is up to 0.1 eV per atom above the lowest, with another gap and another ranking of the magnetic orders. In our tests, r²SCAN's volumes for metals with moments on uranium ran from 4% too small to 7% too large.", "DFT can miss strong correlation in the 5f bands of uranium, so the real states at the Fermi level may be quite different.", "r²SCAN can give a metal moments that are too large, or that the real one lacks, and can choose the wrong order."], "caution": "Some of these results are doubtful; see the notes after them.", "structure": {"cell": {"a": 6.568}, "sites": [["U", "4a", 0, 0, 0], ["Rh", "4c", 0.25, 0.25, 0.25], ["Sb", "4b", 0.5, 0.5, 0.5]], "relaxed_in": "r²SCAN", "starting_structure": "a calculated one from the Materials Project"}, "values": {"plasma_frequency_eV": 0.53, "rms_fermi_velocity_1e5_m_per_s": 1.25, "resistivity_times_mean_free_path_1e-16_ohm_m2": 339}, "ground_state": {"method": "r²SCAN", "program": "dft", "energy_above_hull_meV_per_atom": 0, "magnetic_order": "antiferromagnetic"}, "notes_on_the_results": {"notes": ["In this method it has few carriers, whose number rests on a slight overlap of the bands, so these figures are only rough.", "The remaining notes are on the crystal's structure and ground state.", "The ground state's moments on uranium are the spins alone, without the orbital moments that spin–orbit coupling brings. The real moments on uranium, and their order, may be quite different, and in many such metals they vanish.", "In its magnetic order, a distortion strains the crystal by up to 0.6%, which is averaged out in the structure that is given.", "Spin–orbit coupling takes the ground state's density of states at the Fermi level from 0.23 to 0.00 per eV per atom."]}, "run_times": {"this_property": ["r²SCAN single point with band energies, 5 runs (12 atoms, 864 k-points, spin-polarised): from 98 s (bands at 30 k-points) to 3.5 min (bands at 320 k-points) on 16 vCPUs (AMD EPYC), summing to 13 min.", "BoltzTraP2, band interpolation and Boltzmann transport, 3 runs (12 atoms, 16 bands): from 5 s (30 irreducible k-points) to 5 s (180 irreducible k-points) on 4 vCPUs (AMD EPYC), summing to 15 s.", "Together these used 3.5 vCPU-hours."]}}